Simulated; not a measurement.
{"formula": "Cs2BeF4", "space_group": "Pnma", "property": "spin–orbit splittings at the band edges", "method": {"name": "r²SCAN with spin–orbit coupling", "program": "dft", "known_error": "In our tests on 11 semiconductors with no atom heavier than tellurium, r²SCAN's split-off energies were typically 5% under the measured ones (in Carrier and Wei, arXiv:cond-mat/0403409), while its gaps are usually too narrow, and its spin splittings have had only one test against measurement (Sakano et al., arXiv:1205.3005)."}, "notes": ["The bands, and so the gap, were made self-consistent with spin–orbit coupling, with no atom moved.", "The crystal has an inversion, which with time reversal keeps every level twofold, so no band's spins are split.", "Coordinates of k are in the reciprocal axes of the conventional cell.", "The remaining notes are on the crystal's structure and ground state.", "The gap of a halide in r²SCAN is typically 25 to 35% too narrow, by our tests."], "caution": "The crystal's structure or ground state is in some doubt; see the notes after the results.", "structure": {"cell": {"a": 8.155, "b": 6.129, "c": 10.698}, "sites": [["Cs", "4c", 0.0149, 0.25, 0.1878], ["Cs", "4c", 0.3369, 0.25, 0.905], ["Be", "4c", 0.256, 0.25, 0.5838], ["F", "4c", 0.1947, 0.25, 0.4454], ["F", "4c", 0.4458, 0.25, 0.5918], ["F", "8d", 0.1872, 0.0425, 0.6494]], "relaxed_in": "r²SCAN", "starting_structure": "a calculated one from the Materials Project"}, "values": {"r²SCAN_gap_without_the_coupling_eV": 7.86, "r²SCAN_gap_with_the_coupling_eV": 7.86, "valence_top_at": "near k = (0, 0.33, 0)", "conduction_bottom_at": "Γ", "valence_spin_splitting_meV": 0, "valence_spin_splitting_coefficient_α_eV_Å": 0, "conduction_spin_splitting_meV": 0, "conduction_spin_splitting_coefficient_α_eV_Å": 0}, "ground_state": {"method": "r²SCAN", "program": "dft", "energy_above_hull_meV_per_atom": 0, "magnetic_order": "none"}, "notes_on_the_results": {"notes": ["Without the coupling, neither edge is a threefold level that lies clear of the other bands, so no split-off energy is given.", "The remaining notes are on the crystal's structure and ground state.", "Learned potentials relaxed some other structures of this formula and put them higher, and DFT didn't calculate them, so one may still be lower."]}, "run_times": {"this_property": ["r²SCAN+SOC single point with band energies (28 atoms, 24 k-points, with a search for the band edges over many further k-points): 26 s on 16 vCPUs (AMD EPYC)."]}}